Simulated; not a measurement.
{"formula": "NiNbO4", "space_group": "C2/m", "property": "magnetic moments under pressure", "method": {"name": "r²SCAN+U (U = 2.4 eV on Ni), from cells of slightly less and more volume with the shape and atoms relaxed, at 0 K", "program": "dft", "known_error": "In our tests of r²SCAN on three strongly magnetic metals, the net moment's fall with pressure was within 12% of the measured one in two of them, but three times too small in YFe₂, and in 29 crystals whose d ln m/d ln V was 1 or more, another meta-GGA found no magnetic order in half, and typically differed by a factor of two in the rest."}, "notes": ["The remaining notes are on the crystal's structure and ground state.", "r²SCAN+U can choose the wrong magnetic order, or give one to a crystal that really has none."], "caution": "The crystal's structure or ground state is in some doubt; see the notes after the results.", "values": {"log_moment_slope_with_log_volume": 2.29, "hydrostatic_bulk_modulus_GPa": 158}, "structure": {"cell": {"a": 12.49, "b": 3.823, "c": 6.468, "beta": 108.92}, "sites": [["Ni", "4i", 0.2034, 0, 0.3257], ["Nb", "4i", 0.1037, 0, 0.7317], ["O", "4i", 0.0534, 0, 0.3634], ["O", "4i", 0.1425, 0, 0.0244], ["O", "4i", 0.2617, 0, 0.6369], ["O", "4i", 0.3619, 0, 0.2992]], "relaxed_in": "r²SCAN+U (U = 2.4 eV on Ni)", "starting_structure": "a calculated one from the Alexandria database"}, "ground_state": {"method": "r²SCAN+U", "program": "dft", "energy_above_hull_meV_per_atom": 105, "magnetic_order": "ferromagnetic"}, "notes_on_the_results": {"notes": ["With 2% less and more volume (steps of 0.02 in ln V), and the shape and atoms relaxed, in the same magnetic order, the pressure changes by +3.34 and −2.98 GPa, which is a bulk modulus of 158 GPa. Each 1% of volume changes a by 0.41%, b by 0.25% and c by 0.36%, and the angles too.", "The integral of the spin density's size, which is 0.25 μB per atom, changes by −4.35% when squeezed and by +4.80% when stretched, so d ln m/d ln V is 2.29. The net moment doesn't change.", "The remaining notes are on the crystal's structure and ground state.", "The crystal comes out as a metal with its U, which suits insulators: a U favours moments, and an order of charges or orbitals that would open a gap can be missed."]}, "run_times": {"this_property": ["r²SCAN+U relaxation in a fixed cell, 9 runs (12 atoms, 640 k-points, spin-polarised): from 55 s (5 steps) to 87 s (7 steps) on 16 vCPUs (AMD EPYC), summing to 10 min."]}}